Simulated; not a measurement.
{"material": "amorphous Hf₇₈Y₂₂ oxynitride with 47% N", "nominal_atomic_percent": {"Hf": 30.83, "N": 28.43, "O": 32.05, "Y": 8.69}, "how_its_cells_were_made": "The learned potential PET-MAD-S 1.6 cooled 6 melts of about 101 atoms (starting temperature 4500 K) at 98 to 300 K/ps, with its pressure corrected to DFT's, to 45% of their starting temperature, and then to 300 K in a few ps. VASP, in r²SCAN+rVV10 without spin, then relaxed each glass's atoms and volume at 0 K. Springs kept the hot anions from pairing. So fast a quench leaves more disorder than a real glass has, and the composition may really crystallise or unmix.", "cell": "Number 3 of 6. One cell's values scatter about the glass's.", "atoms_in_the_cell": {"Hf": 31, "N": 29, "O": 32, "Y": 9}, "structure": {"method": "A learned potential's quench, last relaxed in r²SCAN+rVV10 by our DFT code.", "cubic_cell_side_angstrom": 11.088, "positions_angstrom": {"Hf": [[4.5, 4.09, 6.01], [9.99, 7.41, 3.57], [7.54, 4.47, 4.48], [3.62, 8.03, 0.08], [2.54, 3.07, 0.28], [8.0, 3.2, 11.06], [2.13, 5.37, 8.52], [10.16, 10.59, 8.18], [1.69, 9.05, 2.18], [5.25, 6.9, 4.14], [1.19, 8.37, 8.95], [5.08, 5.44, 9.88], [10.18, 2.15, 5.84], [9.23, 5.99, 9.53], [1.02, 6.38, 0.5], [5.07, 1.21, 5.18], [5.98, 0.9, 10.7], [10.73, 0.5, 0.56], [1.87, 0.58, 6.51], [10.25, 5.29, 6.3], [6.68, 8.77, 9.78], [9.64, 8.85, 11.06], [2.56, 11.02, 10.24], [7.5, 1.71, 3.1], [7.0, 6.81, 6.95], [6.81, 0.66, 7.8], [3.75, 2.31, 8.37], [2.39, 2.54, 3.9], [7.38, 3.61, 7.85], [10.45, 3.99, 1.75], [1.52, 8.29, 5.74]], "N": [[3.49, 4.34, 4.2], [6.02, 8.13, 8.0], [0.6, 8.76, 3.91], [6.38, 0.02, 3.58], [8.67, 3.69, 6.24], [0.3, 9.34, 7.2], [0.78, 4.34, 0.21], [5.43, 7.27, 10.75], [6.21, 2.79, 4.24], [6.07, 5.41, 5.72], [2.38, 6.66, 10.03], [9.24, 10.4, 1.3], [0.13, 10.14, 10.01], [9.8, 2.33, 0.53], [5.69, 10.84, 6.38], [3.22, 2.21, 6.12], [4.0, 4.74, 7.94], [3.16, 9.94, 0.98], [2.88, 0.48, 8.24], [10.98, 1.33, 7.57], [2.52, 7.14, 1.75], [2.99, 9.13, 9.45], [3.9, 4.49, 0.11], [8.16, 7.47, 10.38], [5.75, 2.44, 7.12], [4.05, 1.5, 10.44], [6.6, 2.05, 1.23], [3.32, 2.38, 2.06], [7.21, 2.02, 9.43]], "O": [[5.77, 10.65, 9.07], [8.91, 6.07, 4.72], [6.32, 5.42, 3.02], [11.0, 5.96, 2.4], [5.83, 7.91, 2.54], [6.49, 4.64, 0.09], [6.17, 10.13, 0.46], [3.3, 7.32, 4.71], [8.94, 3.9, 9.24], [0.24, 3.75, 5.68], [0.69, 1.15, 4.83], [3.47, 0.64, 4.04], [6.81, 5.36, 8.55], [8.97, 6.54, 7.52], [9.05, 5.06, 0.45], [9.04, 1.11, 4.4], [0.36, 6.52, 5.19], [0.86, 3.51, 3.01], [8.95, 9.14, 4.06], [10.81, 7.19, 9.98], [0.82, 11.08, 2.08], [0.04, 5.02, 8.19], [8.83, 7.69, 1.91], [8.5, 0.04, 6.93], [2.11, 3.3, 9.05], [2.73, 9.88, 6.0], [1.89, 7.11, 7.41], [6.5, 7.97, 5.26], [1.23, 1.46, 10.68], [8.55, 9.88, 9.42], [0.29, 8.35, 1.02], [8.66, 3.6, 2.95]], "Y": [[4.36, 0.36, 2.12], [4.28, 9.58, 7.59], [11.04, 2.96, 9.41], [7.17, 6.45, 1.15], [1.9, 5.79, 3.63], [10.49, 10.71, 3.66], [7.34, 9.5, 2.23], [5.08, 3.82, 1.98], [7.41, 9.97, 5.32]]}}, "density": {"method": "The volume that VASP's r²SCAN+rVV10 gave after the learned potential's quench.", "known_error": "It was 4% from the measured density (root mean square) in 45 oxide glasses and dense films.", "g_per_cm3": 8.83}, "thermal_conductivity": {"method": "Calculated by the harmonic theory of Allen and Feldman, in r²SCAN+rVV10 without spin, by our plane-wave PAW DFT code. That relaxed the cell's atoms again at its volume, to 0.003 eV/Å, and found its force constants by perturbation theory, at 500 eV and Γ. They were interpolated to 4×4×4 wavevectors, with the long-ranged forces of the Born charges. A mode's diffusivity sums its couplings to the others by the heat flux, and we gave that sum's delta function a Gaussian's standard deviation of 1.1 meV, which is four spacings of the lower half of the modes. The modes have Bose–Einstein statistics, and the structure is frozen at every temperature. Anharmonicity, the long free paths of sound waves, any electrons' heat and a film's interfaces are left out.", "known_error": "It usually reads low, and it failed its check on films. For about 55 bulk oxide glasses at room temperature, it gave a median 0.8 of the measured value, and 0.65 to 1.1 for eight in ten. About a quarter of those were measured as diffusivities, which we multiplied by our own heat capacities. For 19 oxide and nitride films the median was 0.8 too, but that range was 0.5 to 1.6, and it predicted the changes between one laboratory's films no better than assuming none. In–Zn and In–Ga–Zn oxides read 0.45 to 0.75, and no oxide of Hf or Zr could be checked. Other temperatures are nearly unchecked, and the cold values can be much lower still, as Si₃N₄'s was at 100 K.", "at_300_k_w_per_m_k": 0.777, "along_x_y_and_z_at_300_k_w_per_m_k": [0.735, 0.772, 0.824], "by_temperature_w_per_m_k": {"100 K": 0.414, "150 K": 0.551, "200 K": 0.652, "250 K": 0.725, "300 K": 0.777, "400 K": 0.841, "500 K": 0.877, "600 K": 0.898}}, "dielectric_response": {"method": "Perturbation theory in r²SCAN+rVV10 by our DFT code, on a shifted 2×2×2 mesh, with the ions' part from the harmonic modes at Γ. One soft mode can dominate that part in a cell.", "known_error": "These weren't themselves checked against measurements. In 356 oxide cells both constants were a median 2% above those of a method in VASP, whose static constant erred by about 25% against measured oxides. That one was 1.6 to 1.8 times too high for five of nine films with much La or Zr, and only 0.4 to 0.6 of the four highest measured constants, those of Nb₂O₅, SrTa₂O₆, LaLuO₃ and a bismuth borate.", "electronic_dielectric_constant": 5.65, "static_dielectric_constant": 21.7, "mean_born_charges_e": {"Hf": 4.69, "N": -3.24, "O": -2.69, "Y": 3.85}}, "notes_on_the_results": {"remarks": ["1 of the 6 melts showed Bragg peaks at first, and ended amorphous only when cooled again, faster."]}, "run_times": ["r²SCAN+rVV10 relaxation, perturbation theory with a field and Allen–Feldman sums in our DFT code (101 atoms): 926 s on 16 vCPUs (AMD EPYC)."]}